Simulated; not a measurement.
{"formula": "Hf2MoSi2", "space_group": "P4/mbm", "property": "relaxed structure and formation energy", "method": {"name": "r²SCAN", "program": "dft", "known_error": "On alloys and other crystals with few anions or none in our tests, it missed measured formation enthalpies by 0.05 eV per atom and volumes by 1.5% on average. Its competing phases and elements may have used any of our builds. Put on one zero, their energies agreed within 0.13 meV per atom in nine of ten, but about one magnetic run in fifty ended in another state."}, "notes": ["A learned potential took the relaxation's first steps, and DFT finished it. No distortion of lower symmetry was looked for, except any that an order of spins or orbitals brings, so the crystal may be unstable against one.", "The values with spin–orbit coupling rest on a further run, with no atom moved. All the others leave it out.", "The hull is built from a list of measured and predicted phases of these elements, in the same method. Most of those were relaxed by a learned potential and then loosely by DFT, which in a few left the potential's cell as it was.", "In our tests the cohesive energies of 22 transition metals missed by 0.4 eV per atom on average, and a compound carries its elements' errors in proportion.", "The states at the Fermi level are averaged over about 0.1 eV.", "The formation energy is relative to hcp Hf, bcc Mo and diamond Si.", "Our list of phases has no other structure of this formula, so none was compared."], "structure": {"cell": {"a": 6.656, "c": 3.745}, "sites": [["Hf", "4g", 0.1746, 0.6746, 0], ["Mo", "2b", 0, 0, 0.5], ["Si", "4h", 0.3726, 0.8726, 0.5]], "relaxed_in": "r²SCAN", "before_relaxation": {"source": "a calculated one from the Open Quantum Materials Database", "space_group": "P4/mbm", "cell": {"a": 6.67, "c": 3.766}, "sites": [["Hf", "4g", 0.1744, 0.6744, 0], ["Mo", "2b", 0, 0, 0.5], ["Si", "4h", 0.3722, 0.8722, 0.5]]}}, "values": {"formation_energy_eV_per_atom": -0.812, "energy_above_hull_meV_per_atom": 0, "cohesive_energy_eV_per_atom": 6.35, "band_gap_eV": 0.0, "states_at_fermi_level_per_eV_per_atom": 0.27, "unenhanced_sommerfeld_coefficient_mJ_per_K2_per_mol_of_atoms": 0.64, "density_g_per_cm3": 10.19, "volume_Å3_per_atom": 16.59, "magnetic_order": "none", "formation_energy_with_spin_orbit_eV_per_atom": -0.816, "band_gap_with_spin_orbit_eV": 0.0, "states_at_fermi_level_with_spin_orbit_per_eV_per_atom": 0.26, "dimensions_of_bonding": 3, "is_polar": false, "nearest_neighbours_Å": {"Si–Si": 2.4, "Mo–Si": 2.62, "Hf–Si": 2.64}, "neighbours": {"Hf": "6 Si (2 at 2.64 and 4 at 2.77 Å), 4 Mo at 3.09 Å and 5 Hf (1 at 3.29 and 4 at 3.48 Å)", "Mo": "4 Si at 2.62 Å and 8 Hf at 3.09 Å [distorted cuboctahedron]", "Si": "1 Si at 2.40 Å, 2 Mo at 2.62 Å and 6 Hf (2 at 2.64 and 4 at 2.77 Å)"}, "shortest_distances_of_other_pairs_Å": {"Mo–Mo": 3.75}, "lowest_mixture_of_other_formulas": [{"formula": "HfMoSi", "space_group": "Pnma", "share_of_atoms": 0.6, "formation_energy_eV_per_atom": -0.74, "structure_is_from": "the Materials Project"}, {"formula": "HfSi", "space_group": "Pnma", "share_of_atoms": 0.4, "formation_energy_eV_per_atom": -0.857, "structure_is_from": "the Materials Project"}], "energy_above_that_mixture_meV_per_atom": -25}, "notes_on_the_results": {"notes": ["The relaxed crystal is itself among the listed phases, one from OQMD.", "No lower state came from starting with parallel or opposed spins.", "Its electrons could fill whole bands, but these overlap the next by at least 0.76 eV."]}, "run_times": {"relaxation_and_ground_state": ["The learned potential PET-MAD, first guess at the structure, which DFT may not use (10 atoms): 13 s on 4 vCPUs (AMD EPYC).", "r²SCAN single point, 11 runs: from 5 s (10 atoms, 54 k-points, spin-polarised) to 68 s (20 atoms, 96 k-points, spin-polarised, light settings) on 4 vCPUs, summing to 4.8 min.", "r²SCAN relaxation (10 atoms, 216 k-points, 5 steps): 20 s on 4 vCPUs (Intel Xeon 6975P-C).", "r²SCAN single point with band energies (10 atoms, 252 k-points, bands at 148 k-points): 34 s on 4 vCPUs (Intel Xeon 6975P-C).", "r²SCAN single point with density of states (10 atoms, 108 k-points, 864-point k-mesh for the density of states): 40 s on 4 vCPUs (AMD EPYC 7R43).", "r²SCAN+SOC single point with density of states (10 atoms, 108 k-points, 864-point k-mesh for the density of states): 71 s on 4 vCPUs (Intel Xeon 6975P-C).", "Together these used 31 vCPU-minutes."]}}